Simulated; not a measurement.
{"formula": "DyCuGe", "space_group": "P6_3mc", "property": "the elastic constants, and the bulk, shear and Young's moduli, in a hybrid", "method": {"name": "small strains in a hybrid, starting from the crystal as relaxed in B3LYP", "program": "dft", "run_in": "B3LYP", "as_run": ["The DFT code strained the relaxed crystal in B3LYP. Its stresses are corrected for a coarse k-mesh by runs of r²SCAN. r²SCAN has next to no gap there, so a second coarse mesh checks that correction. With unscreened exchange a metal's shear constants may be further off."], "by_quantity": ["bulk modulus: B3LYP, Hill's mean"], "in_general": "The crystal is strained slightly along each independent direction, in the hybrid that relaxed it and its own magnetic order. Each cell's atoms are relaxed on a coarse k-mesh, and r²SCAN's change of stress on a fine one corrects for that, except in a magnetic or correlated insulator, or where a strain nearly closes r²SCAN's gap. The moduli are Hill's means at 0 K. The DFT code relaxes the crystal and each strained cell's atoms, and gives the stresses. Our own scripts combine them and fit the constants.", "caveats": ["Those differ slightly, which adds to the error of any difference between the runs, and can by itself fail a check.", "Our PAW files hold the 4f electrons of Dy in the core, as those of a trivalent ion, so its 4f moments and levels are left out unless a method treats that shell by name."]}, "caution": "Some of these results are doubtful; see the notes after them.", "structure": {"cell": {"a": 4.278, "c": 7.453}, "sites": [["Dy", "2a", 0, 0, 0], ["Cu", "2b", "1/3", "2/3", 0.2279], ["Ge", "2b", "1/3", "2/3", 0.7744]], "relaxed_in": "B3LYP", "starting_structure": "a calculated one from the Materials Project"}, "values": {"bulk_modulus_in_GPa": 82, "shear_modulus_in_GPa": 50, "Young's_modulus_in_GPa": 125}, "notes_on_the_results": {"notes": ["The DFT code strained the relaxed crystal in B3LYP. Its stresses are corrected for a coarse k-mesh by runs of r²SCAN. r²SCAN has next to no gap there, so a second coarse mesh checks that correction. With unscreened exchange a metal's shear constants may be further off.", "Elastic constants in GPa (atoms relaxed under strains of about 2%, x along a and y in the plane of a and b): C₁₁ = 179, C₁₂ = 57.7, C₁₃ = 58.4, C₃₃ = 82.2, C₄₄ = 61.2.", "A polycrystal, by Hill's mean: bulk modulus 81.6 GPa, shear modulus 50.5 GPa, Young's modulus 125 GPa, Poisson's ratio 0.24.", "With 196 k-points on the coarse mesh in place of 144, the bulk and shear moduli are 81.6 and 50.9 GPa, and single strains' stiffnesses move by up to 2%.", "Held at B3LYP's lattice and not its own, and with its atoms relaxed, r²SCAN gives a bulk modulus of 72.7 GPa and a shear modulus of 46.1 GPa."], "on_the_method": {"caveats": ["With 196 k-points on the coarse mesh in place of 144, the bulk and shear moduli are 81.6 and 50.9 GPa, and single strains' stiffnesses move by up to 2%."]}}, "run_times": {"this_calculation": ["r²SCAN relaxation in a fixed cell for the elastic constants, 5 runs (6 atoms, 2,304 k-points): from 71 s (5 steps) to 7.5 min (6 steps) on 16 vCPUs (Intel Xeon), summing to 17 min.", "B3LYP relaxation in a fixed cell for the elastic constants, 4 runs (6 atoms, 144 k-points): from 2.9 min (5 steps) to 5.0 min (4 steps) on 16 vCPUs (Intel Xeon), summing to 16 min.", "r²SCAN single point for the elastic constants, 8 runs (6 atoms): from 15 s (144 k-points) to 22 s (196 k-points) on 4 vCPUs (Intel Xeon), summing to 2.3 min.", "r²SCAN single point for the elastic constants, 2 runs (6 atoms, 2,304 k-points): 54 to 57 s each on 4 vCPUs (Intel Xeon).", "r²SCAN single point for the elastic constants, 2 runs (6 atoms, 2,304 k-points): 39 s to 2.2 min each on 16 vCPUs.", "B3LYP single point for the elastic constants, 4 runs (6 atoms, 196 k-points): 40 s to 4.7 min each on 16 vCPUs, summing to 8.6 min.", "Together these used 12 vCPU-hours."]}}